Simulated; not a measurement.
{"step": "Si(CH3)(OCH(CH2N(CH3)2)(CH3))* → SiOCH(CH2N(CH3)2)(CH3)* + CH3*", "face": "Cu(111)", "about": "Part of a network of reactions for the thermal atomic layer deposition of Cu on itself. The slab was cut from the crystal at rev-vdW-DF2's lattice (a = 3.608 Å), and is 6.2 Å thick, with its lowest 50% of atoms held. In rev-vdW-DF2's tests of this slab with Cl, CO and an adatom, a finer k-mesh than the energies' moved an energy of adsorption by up to 0.02 eV (1.4%), a wider cell (where the site was the same) by 0.03 eV (2.2%), and more held layers by 0.04 eV (3.0%), where the percentages are of those energies' mean size.", "method": "Plane-wave PAW DFT in our DFT code. rev-vdW-DF2 made the structures and vibrations, from starts that learned potentials proposed, and r²SCAN+rVV10, optB88-vdW and RPBE are single points on those structures. optB88-vdW is close kin to rev-vdW-DF2, so their agreement shows little, and RPBE has no dispersion, so it binds large fragments too weakly. A star marks what is adsorbed. Each fragment is alone in its cell on a clean face, where a film that grows is crowded and rough. Energies are electronic, with no zero-point energy unless they say so. The slab is Cu64, with its lowest 32 atoms held, in a cell of 0.90 nm² by 25 Å, with a dipole correction. Its k-mesh is 2×2 shifted for structures and 4×4 shifted for energies, which are extrapolated from a Gaussian smearing of 0.2 eV. Each energy had a search for lower electronic states. rev-vdW-DF2's also tested for a magnet, and the other methods have spin only where it found one. Wavenumbers are with the slab held still, so by the reduced mass the stretch of a bond to one of its atoms is too low, by up to about half where that atom is much the lighter. Reactants and products are each at their lowest found, and apart, from runs that aren't among those timed here. Atoms count as bonded within 1.22 times the sum of their covalent radii plus 0.1 Å, and hollows of different stacking aren't told apart.", "search": "The learned potential PET-MAD began 18 scans and 40 guesses with the bonds half made, and refined the lowest, which it also tried at 24 other places. Another learned potential climbed from 32 copies of the lowest tops. DFT tried 3 of the lowest paths, and a lower one may exist. Moves between sites and conformers are taken to be faster than the step. One calculator jumped between all these structures, which is the likely cause of any warning on its trajectory's energy.", "known_errors": ["Against 15 barriers of small molecules on Ru, Rh, Ir and NiAl, derived from measurements (three are those of functionals that match molecular beams, one of them RPBE), the mean absolute error was 0.41 eV (46% of the mean size) in rev-vdW-DF2, 0.50 (55%) in r²SCAN+rVV10, 0.35 (39%) in optB88-vdW and 0.16 (18%) in RPBE. On average rev-vdW-DF2 put the 7 from the gas 0.56 eV (77%) too low, the 5 splittings on the surface 0.29 eV (31%) too low and the 3 recombinations 0.28 eV (22%) too high. In rev-vdW-DF2, 29 differences between them of over 0.2 eV (0.87 on average) were 58% off, and 86% had the right sign. So rev-vdW-DF2 missed our pass mark (0.2 eV and 25%, with differences under 50% off and 85% right in sign). RPBE met it. Trends between faces are barely tested. No measured case had a halogen, a precursor or a large ligand, or was on Mo or a silicide.", "A random 162 steps were searched again on PET-MAD alone, about three times as hard and from another seed. In rev-vdW-DF2 its top was over 0.1 eV lower (about 14% of a typical barrier) in 24, and that much higher in 11. Only 10 of the lower ones were converged saddles that lead to the products, and those were at most 0.5 eV lower.", "As a test of the program alone, VASP made r²SCAN+rVV10 single points on the same structures for 1099 steps of smaller fragments without spin. Its barriers differed from our DFT code's by a mean 0.004 eV (0.6% of their mean size), and by at most 0.03."], "outcome": "The top is a saddle that was converged on DFT's forces, with a negative curvature along its mode. DFT relaxations from its two sides gave the structures before and after it. Those could stop at 0.05 eV/Å, so either may be a shelf and no true minimum.", "top_above_the_reactants_eV": {"rev-vdW-DF2": 1.44, "r²SCAN+rVV10": 1.46, "optB88-vdW": 1.47, "RPBE": 1.41, "range": "0.06 eV, 4% of their mean size (0.03 eV without RPBE)"}, "reaction_energy_eV": {"rev-vdW-DF2": 1.07, "r²SCAN+rVV10": 0.94, "optB88-vdW": 1.17, "RPBE": 1.07, "range": "0.23 eV, 22% of their mean size (0.23 eV without RPBE)", "signs": "agree"}, "rates": {"about": "By transition-state theory, at kT/h over the highest in free energy of the top and the two sides, with no tunnelling, diffusion or count of equivalent paths. Where two fragments meet, a constant is per site, and is to be multiplied by both coverages. The adsorbate's atoms vibrate harmonically on a rigid slab, with imaginary modes and those under 50 cm⁻¹ raised to that, which understates the entropy of what is loosely bound.", "°C": [200, 300, 400], "forward": {"rev-vdW-DF2_zero_point_change_to_the_top_eV": -0.03, "rev-vdW-DF2_prefactor_over_the_top_at_300_°C_per_s": "4.0e+12", "log10_rate_constant_per_s": {"rev-vdW-DF2": [-2.5, 0.1, 2.0], "r²SCAN+rVV10": [-2.7, 0.0, 1.9], "optB88-vdW": [-2.8, -0.1, 1.8], "RPBE": [-2.2, 0.4, 2.3], "range": [0.6, 0.5, 0.5], "range_without_RPBE": [0.3, 0.2, 0.2]}}, "backward": {"rev-vdW-DF2_zero_point_change_to_the_top_eV": 0.01, "rev-vdW-DF2_prefactor_over_the_top_at_300_°C_per_s": "5.8e+12", "log10_rate_constant_per_s": {"rev-vdW-DF2": [8.6, 9.4, 9.9], "r²SCAN+rVV10": [7.0, 8.1, 8.8], "optB88-vdW": [9.4, 10.0, 10.4], "RPBE": [9.0, 9.7, 10.1], "range": [2.4, 1.9, 1.6], "range_without_RPBE": [2.4, 1.9, 1.6]}}}, "in_rev-vdW-DF2": {"apart": {"Si(CH3)(OCH(CH2N(CH3)2)(CH3))*": "Si to 3 Cu", "CH3*": "C to 3 Cu", "SiOCH(CH2N(CH3)2)(CH3)*": "Si to 3 Cu"}, "along_the_path": {"before": {"eV_against_the_top_on_the_structures_mesh": -1.43, "parting_C1–Si5_Å": 1.89, "bonded": "Si to 3 Cu"}, "top": {"eV_against_the_top_on_the_structures_mesh": 0.0, "parting_C1–Si5_Å": 2.71, "bonded": "C to 1 Cu; Si to 4 Cu"}, "after": {"eV_against_the_top_on_the_structures_mesh": -0.35, "parting_C1–Si5_Å": 4.52, "bonded": "C to 3 Cu; Si to 3 Cu"}}, "at_the_top": {"bonds_to_the_slab_Å": {"C1–Cu(s)": [2.07], "Si5–Cu(s)": [2.21, 2.22, 2.36, 2.78]}, "own_bonds_Å": {"Si5–O6": 1.65, "O6–C7": 1.46, "C7–C9": 1.52, "C7–C13": 1.54, "C13–N16": 1.48, "N16–C17": 1.47, "N16–C21": 1.47}, "bader_charge_e": 0.15, "bader_charges_e": {"C1": -0.27, "Si5": 1.2, "O6": -1.33, "C7": 0.45, "C9": 0.04, "C13": 0.31, "N16": -0.93, "C17": 0.3, "C21": 0.3}, "work_function_eV": {"clean": 5.02, "with_it": 3.85}, "d_band_centre_of_the_bonded_atoms_when_clean_eV": -2.44, "largest_move_of_a_slab_atom_Å": 0.37, "wavenumbers_cm-1": "133i 54 60 71 93 95 102 117 143 172 190 213 226 250 278 300 314 335 358 367 405 447 470 498 609 655 764 829 887 900 942 997 1014 1024 1076 1091 1115 1119 1154 1158 1225 1254 1303 1332 1355 1365 1372 1383 1392 1407 1419 1424 1431 1434 1442 1443 1450 2834 2845 2856 2862 2907 2951 2959 2977 2979 2981 2998 3018 3020 3030 3032", "structure_Å": "C1 0.00 0.00 2.36; H2 -0.58 0.81 2.81; H3 0.85 -0.25 3.01; H4 -0.63 -0.90 2.30; Si5 2.10 1.51 1.57; O6 2.13 2.09 3.12; C7 2.07 3.53 3.35; H8 2.52 4.04 2.48; C9 2.89 3.81 4.59; H10 2.49 3.25 5.45; H11 3.93 3.49 4.43; H12 2.89 4.88 4.83; C13 0.59 3.94 3.46; H14 -0.04 3.14 3.04; H15 0.31 4.06 4.53; N16 0.24 5.19 2.73; C17 -1.17 5.48 3.04; H18 -1.48 6.40 2.51; H19 -1.32 5.63 4.13; H20 -1.81 4.66 2.69; C21 1.06 6.32 3.17; H22 0.72 7.23 2.66; H23 2.11 6.16 2.91; H24 0.98 6.48 4.27; Cu(s) 0.37 0.44 0.37; Cu(s) 3.05 0.32 -0.03; Cu(s) 1.59 2.83 -0.14; Cu(s) 4.15 2.63 0.05"}}, "run_times": ["a search for a fragment's poses with the learned potential PET-MAD (88 atoms): 739 s on 16 vCPUs (Intel Xeon).", "a search for a step's saddles with the learned potential PET-MAD (88 atoms): 862 s on 16 vCPUs (Intel Xeon).", "rev-vdW-DF2 search for a saddle and its ends in our DFT code, with the learned potential PET-MAD choosing the steps (88 atoms): 1,051 s on 16 vCPUs (AMD EPYC).", "rev-vdW-DF2 relaxation of a slab in our DFT code (64 atoms): 33 s on 16 vCPUs (AMD EPYC).", "rev-vdW-DF2 single point on a slab in our DFT code, with a search for lower electronic states, 3 runs (64 to 88 atoms): 22 to 640 s each on 16 vCPUs (AMD EPYC).", "r²SCAN+rVV10 single point on a slab in our DFT code, with a search for lower electronic states, 2 runs (64 to 88 atoms): 210 to 332 s each on 16 vCPUs (AMD EPYC, Intel Xeon).", "optB88-vdW single point on a slab in our DFT code, with a search for lower electronic states, 2 runs (64 to 88 atoms): 73 to 163 s each on 16 vCPUs (Intel Xeon).", "RPBE single point on a slab in our DFT code, with a search for lower electronic states, 2 runs (64 to 88 atoms): 50 to 89 s each on 16 vCPUs (AMD EPYC).", "searches for saddles and their ends with a learned potential, and not DFT (88 atoms): 19 s on one shared H100.", "rev-vdW-DF2 force constants of an adsorbate by finite differences in our DFT code, 4 runs (88 atoms): 627 to 2,197 s each on 16 vCPUs (AMD EPYC, Intel Xeon)."]}